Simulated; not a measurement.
{"material": "amorphous SiO₂/largely crystalline HfO₂ with an oxide layer of 50% Ba and 50% Ta", "family": "dipole layers between amorphous silica and largely crystalline hafnia", "design": {"dopant": "Ta", "codopant": "Ba", "share": 50}, "added_cations_1e14_per_cm2": {"Ba": 3.63, "Ta": 3.63}, "method": "Learned potentials made this structure. NEP89 quenched the two films, and PET-MAD relaxed them, and then, with every mass set to 25 u, melted the middle of the stack at 5000 K, held it at 3200 K for 4.5 ps, cooled it to 1400 K in 9 ps and then to 100 K, and relaxed it. r²SCAN at 500 eV (PAW, Γ point, dipole correction) then relaxed it for up to 12 steps, towards 0.12 eV/Å. Atoms tagged 0 stayed where the potentials put them, and those tagged 2 moved as one body. The undoped stacks' and crystalline oxides' values were calculated beforehand in the DFT code, with the same PAW files. A threshold shift is the vacuum step of a blank, which is the same stack with a layer of HfO₂, less this stack's.", "check_against_measurements": "This method missed its check: for six elements, differences between mean shifts were 0.32 V off, where 0.25 was allowed and predicting no change gives 0.44. That supports a large change's direction, and not its size. The other quantities are unchecked. No measured shift was compared for Ba.", "limits": "There is no silicon channel, gate metal or fixed charge, and the layer was put at the interface by hand. The potentials have no explicit long-range electrostatics. PET-MAD's energies favour large dipoles more than r²SCAN's do, so it probably exaggerates differences between layers. The slab's free faces can set its gap. The melt's height is fixed by an assumed volume for each oxide, which the added thickness mostly repeats.", "note": "This is one small glass. Its step scatters from glass to glass by 0.6 to 1.2 V, depending on the layer, so only the mean of many is a prediction. A state's shares are as the DFT code divides it among the atoms, and another division would give other shares.", "zero_of_the_shifts": "The blank only adds HfO₂ to HfO₂, which should shift nothing, yet its vacuum step lies 0.26 ± 0.05 V from that of the stack with no layer, for an unknown cause. So the zero of these shifts is unsure by about that much, and those from the blank were mostly more negative than the measured ones.", "threshold_shift_of_all_cells_V": {"mean": -0.731, "standard_error": 0.082, "cells": 128, "mean_from_the_stack_with_no_layer": -0.466}, "r2SCAN": {"vacuum_step_hafnia_less_silica_eV": -0.536, "slab_gap_eV": 4.18, "highest_filled_state_shares": {"O": 0.94, "Si": 0.0, "Hf": 0.03, "Ta": 0.02, "Ba": 0.01}, "lowest_empty_state_shares": {"O": 0.42, "Si": 0.04, "Hf": 0.04, "Ta": 0.48, "Ba": 0.02}, "threshold_shift_V": -0.491, "largest_force_left_eV_per_angstrom": 0.115, "dopants": {"Ba": {"effective_coordination_number": 4.89, "oxygen_bond_angstrom": 2.693, "share_of_its_oxygens_on_Si": 0.26, "share_of_its_oxygens_on_Hf": 0.47}, "Ta": {"effective_coordination_number": 4.84, "oxygen_bond_angstrom": 1.934, "share_of_its_oxygens_on_Si": 0.22, "share_of_its_oxygens_on_Hf": 0.44}}, "Si_O_Si_bridges": 45, "oxygens_on_one_Si": 6, "O_O_bonds": 0}, "structure_from_the_learned_potentials": {"cell_angstrom": [10.5, 10.5, 30.0], "elements": "O Si O Si O O O O O O Si O Si O O O O Si O Si O O O Si O O Si O O O O Si Si Si O O Si O Si O O O O O O O Si Si Si O Si O Si Si O Si O O O O Si O Si Si O O O O O O Si O O Hf O O O O O O O Hf O O Hf O O Hf Hf Hf Hf O O O O O Hf O O O O O Hf O Hf Hf Hf O Hf O Hf Hf O O O Hf O Hf Hf O O O O Hf O O O O O O Hf O O Hf O O Hf O O Hf Hf O O O O Ta O Ba Ba O O O O O O Ba O Ba O Ta O O Ta O O Ta", "tags": "1000110001011011010110111001100111110001110011100010011110000100000001001121121222111222111222112121122121211221121121122122122221122211211222111111111111111111111111", "positions_angstrom": [[1.54, 3.962, 9.669], [8.499, 0.38, 6.652], [6.005, 5.307, 8.244], [9.253, 5.872, 7.187], [8.758, 2.478, 11.773], [6.841, 3.539, 10.212], [2.183, 1.842, 8.432], [8.112, 10.235, 8.095], [0.698, 2.908, 6.512], [6.139, 8.835, 9.211], [9.8, 2.844, 7.359], [9.764, 6.494, 11.128], [1.026, 2.415, 9.426], [5.594, 0.103, 7.625], [2.676, 3.902, 12.052], [8.357, 10.13, 12.71], [1.512, 9.627, 8.101], [6.084, 7.824, 10.477], [10.091, 1.973, 8.696], [8.779, 7.222, 10.037], [4.246, 4.147, 9.898], [7.318, 10.379, 5.64], [7.045, 0.439, 10.313], [2.797, 4.585, 10.53], [6.422, 8.82, 11.743], [7.854, 5.862, 6.354], [1.434, 7.113, 6.337], [0.128, 0.614, 12.865], [2.748, 8.561, 10.059], [1.994, 0.681, 6.072], [9.397, 4.352, 7.725], [9.82, 9.783, 13.353], [10.271, 2.033, 12.142], [1.576, 4.259, 13.222], [10.385, 8.312, 12.898], [4.737, 7.074, 10.817], [5.011, 2.874, 6.437], [5.503, 6.865, 6.136], [4.252, 7.87, 6.144], [8.755, 8.832, 10.434], [3.084, 8.262, 12.663], [0.843, 1.834, 10.911], [9.069, 6.907, 8.45], [4.816, 9.271, 5.428], [7.265, 6.721, 10.339], [2.481, 6.129, 10.837], [7.206, 3.17, 11.804], [2.5, 8.381, 8.493], [2.096, 2.129, 6.828], [8.59, 2.023, 6.629], [3.229, 7.547, 11.268], [5.71, 4.23, 5.856], [5.738, 3.947, 9.12], [10.113, 6.699, 12.723], [7.147, 4.597, 12.621], [7.684, 9.746, 11.3], [0.912, 5.758, 13.156], [1.685, 7.072, 7.957], [0.053, 6.23, 6.219], [9.991, 10.393, 6.346], [1.025, 9.971, 6.571], [6.162, 2.156, 12.439], [6.66, 10.376, 8.807], [6.28, 5.552, 6.643], [3.852, 8.416, 7.611], [5.303, 1.534, 5.555], [3.381, 3.003, 6.403], [5.571, 2.79, 7.981], [1.128, 8.597, 5.742], [0.307, 3.234, 13.102], [5.718, 0.02, 6.002], [2.946, 6.941, 5.652], [1.422, 2.489, 20.29], [8.192, 9.24, 19.102], [6.471, 9.166, 22.752], [8.172, 2.524, 20.821], [2.933, 7.935, 18.793], [6.468, 3.919, 22.753], [1.142, 5.282, 20.902], [8.221, 3.593, 24.564], [8.221, 8.844, 24.565], [4.719, 5.033, 23.047], [9.945, 9.8, 14.932], [1.194, 0.009, 20.854], [9.986, 1.422, 20.398], [9.969, 9.167, 22.748], [1.227, 1.151, 24.512], [8.219, 10.282, 23.038], [1.064, 4.114, 19.132], [3.031, 1.233, 20.464], [8.22, 3.979, 19.449], [9.973, 1.192, 22.557], [4.721, 1.151, 24.511], [2.967, 3.92, 22.754], [1.363, 1.272, 16.225], [6.634, 5.227, 19.018], [4.721, 10.281, 23.039], [4.741, 0.026, 20.907], [1.218, 3.591, 24.572], [9.842, 2.864, 18.928], [6.342, 10.49, 18.884], [6.47, 6.443, 22.562], [2.969, 7.697, 24.143], [8.26, 5.295, 20.98], [2.969, 2.444, 24.139], [4.846, 4.144, 18.832], [9.97, 2.446, 24.14], [3.769, 1.42, 14.936], [1.272, 9.175, 19.116], [1.215, 8.844, 24.566], [1.22, 5.032, 23.046], [9.959, 6.736, 20.452], [4.897, 8.706, 16.828], [2.972, 1.197, 22.551], [7.24, 3.985, 15.253], [2.988, 6.58, 20.402], [4.716, 3.591, 24.567], [6.462, 6.645, 20.448], [4.671, 9.148, 18.952], [9.973, 3.916, 22.752], [8.213, 1.154, 24.509], [1.266, 7.748, 20.654], [1.226, 6.404, 24.515], [1.218, 10.283, 23.038], [8.125, 7.804, 20.646], [2.974, 6.447, 22.559], [2.968, 9.171, 22.757], [9.969, 6.443, 22.562], [8.222, 6.403, 24.517], [4.889, 5.718, 17.325], [6.406, 1.393, 20.354], [6.468, 1.194, 22.553], [4.721, 8.841, 24.565], [6.471, 7.695, 24.144], [4.109, 2.877, 17.323], [8.252, 0.037, 20.75], [9.97, 7.699, 24.141], [4.785, 5.284, 20.856], [4.765, 7.816, 20.493], [6.468, 2.446, 24.137], [8.222, 5.033, 23.044], [4.72, 6.4, 24.521], [1.507, 3.743, 17.231], [4.568, 2.53, 20.19], [3.06, 0.004, 18.87], [7.183, 5.541, 14.34], [9.939, 8.171, 19.0], [9.871, 4.116, 15.919], [6.485, 1.478, 16.343], [9.132, 1.739, 16.305], [8.947, 6.237, 13.758], [9.878, 5.349, 18.904], [5.639, 6.586, 14.759], [6.66, 2.757, 18.738], [0.987, 9.33, 17.113], [2.738, 9.161, 15.291], [2.962, 4.984, 19.112], [4.022, 1.19, 12.357], [2.213, 3.901, 14.657], [2.686, 2.561, 16.06], [6.556, 7.862, 18.575], [7.679, 6.418, 16.183], [5.957, 7.036, 16.714], [8.36, 9.732, 17.11], [10.056, 0.209, 18.784], [9.986, 0.122, 16.693]]}, "structure_after_r2SCAN": {"cell_angstrom": [10.5, 10.5, 30.0], "elements": "O Si O Si O O O O O O Si O Si O O O O Si O Si O O O Si O O Si O O O O Si Si Si O O Si O Si O O O O O O O Si Si Si O Si O Si Si O Si O O O O Si O Si Si O O O O O O Si O O Hf O O O O O O O Hf O O Hf O O Hf Hf Hf Hf O O O O O Hf O O O O O Hf O Hf Hf Hf O Hf O Hf Hf O O O Hf O Hf Hf O O O O Hf O O O O O O Hf O O Hf O O Hf O O Hf Hf O O O O Ta O Ba Ba O O O O O O Ba O Ba O Ta O O Ta O O Ta", "tags": "1000110001011011010110111001100111110001110011100010011110000100000001001121121222111222111222112121122121211221121121122122122221122211211222111111111111111111111111", "positions_angstrom": [[1.518, 3.977, 9.598], [8.499, 0.38, 6.652], [6.005, 5.307, 8.244], [9.253, 5.872, 7.187], [8.818, 2.351, 11.654], [6.851, 3.448, 10.152], [2.183, 1.842, 8.432], [8.112, 10.235, 8.095], [0.698, 2.908, 6.512], [6.146, 8.824, 9.187], [9.8, 2.844, 7.359], [9.794, 6.362, 11.028], [1.027, 2.421, 9.407], [5.594, 0.103, 7.625], [2.696, 3.811, 11.936], [8.409, 10.003, 12.7], [1.512, 9.627, 8.101], [6.091, 7.798, 10.442], [10.091, 1.973, 8.696], [8.787, 7.17, 10.034], [4.246, 4.136, 9.85], [7.318, 10.379, 5.64], [7.049, 0.403, 10.315], [2.792, 4.562, 10.462], [6.412, 8.791, 11.715], [7.854, 5.862, 6.354], [1.434, 7.113, 6.337], [0.181, 0.487, 12.727], [2.758, 8.553, 10.051], [1.994, 0.681, 6.072], [9.397, 4.352, 7.725], [9.924, 9.63, 13.212], [10.318, 1.93, 12.075], [1.631, 4.134, 13.139], [10.474, 8.188, 12.681], [4.743, 7.035, 10.73], [5.011, 2.874, 6.437], [5.503, 6.865, 6.136], [4.252, 7.87, 6.144], [8.758, 8.778, 10.42], [3.134, 8.187, 12.621], [0.923, 1.803, 10.869], [9.069, 6.907, 8.45], [4.816, 9.271, 5.428], [7.266, 6.69, 10.329], [2.485, 6.102, 10.774], [7.273, 3.046, 11.72], [2.5, 8.381, 8.493], [2.096, 2.129, 6.828], [8.59, 2.023, 6.629], [3.249, 7.497, 11.219], [5.71, 4.23, 5.856], [5.738, 3.947, 9.12], [10.193, 6.574, 12.609], [7.277, 4.49, 12.475], [7.696, 9.695, 11.291], [0.99, 5.638, 13.056], [1.685, 7.072, 7.957], [0.053, 6.23, 6.219], [9.991, 10.393, 6.346], [1.025, 9.971, 6.571], [6.249, 2.048, 12.402], [6.66, 10.376, 8.807], [6.28, 5.552, 6.643], [3.852, 8.416, 7.611], [5.303, 1.534, 5.555], [3.381, 3.003, 6.403], [5.571, 2.79, 7.981], [1.128, 8.597, 5.742], [0.34, 3.125, 13.049], [5.718, 0.02, 6.002], [2.946, 6.941, 5.652], [1.589, 2.129, 20.067], [8.356, 8.901, 18.867], [6.639, 8.783, 22.502], [8.326, 2.166, 20.59], [3.105, 7.607, 18.584], [6.637, 3.536, 22.503], [1.286, 4.923, 20.667], [8.39, 3.21, 24.314], [8.389, 8.461, 24.315], [4.887, 4.65, 22.797], [10.156, 9.556, 14.768], [1.364, -0.356, 20.615], [10.153, 1.071, 20.185], [10.138, 8.784, 22.498], [1.396, 0.768, 24.262], [8.388, 9.899, 22.788], [1.225, 3.762, 18.941], [3.189, 0.887, 20.23], [8.381, 3.614, 19.219], [10.141, 0.809, 22.307], [4.89, 0.768, 24.261], [3.136, 3.537, 22.504], [1.579, 0.968, 16.084], [6.827, 4.898, 18.751], [4.89, 9.898, 22.789], [4.897, -0.35, 20.65], [1.386, 3.208, 24.322], [10.015, 2.512, 18.725], [6.511, 10.163, 18.654], [6.638, 6.06, 22.312], [3.138, 7.314, 23.893], [8.429, 4.936, 20.729], [3.138, 2.061, 23.889], [5.02, 3.824, 18.633], [10.139, 2.063, 23.89], [3.88, 1.239, 14.668], [1.43, 8.827, 18.885], [1.384, 8.461, 24.316], [1.388, 4.648, 22.796], [10.112, 6.379, 20.202], [5.038, 8.45, 16.649], [3.141, 0.814, 22.301], [7.407, 3.76, 15.089], [3.151, 6.236, 20.164], [4.884, 3.208, 24.317], [6.635, 6.292, 20.209], [4.826, 8.838, 18.79], [10.142, 3.533, 22.502], [8.381, 0.771, 24.259], [1.418, 7.381, 20.407], [1.394, 6.02, 24.265], [1.387, 9.9, 22.788], [8.29, 7.456, 20.407], [3.143, 6.064, 22.309], [3.137, 8.788, 22.507], [10.138, 6.06, 22.312], [8.39, 6.02, 24.267], [4.972, 5.445, 17.184], [6.566, 1.046, 20.118], [6.637, 0.81, 22.303], [4.89, 8.458, 24.315], [6.639, 7.312, 23.894], [4.263, 2.57, 17.114], [8.423, -0.323, 20.515], [10.139, 7.316, 23.891], [4.977, 4.908, 20.594], [4.928, 7.447, 20.288], [6.636, 2.063, 23.887], [8.39, 4.65, 22.794], [4.889, 6.017, 24.271], [1.646, 3.466, 17.024], [4.732, 2.166, 19.954], [3.214, -0.322, 18.628], [7.305, 5.344, 14.221], [10.092, 7.818, 18.751], [9.976, 4.004, 15.852], [6.664, 1.227, 16.098], [9.347, 1.501, 16.08], [9.04, 6.133, 13.648], [10.042, 4.998, 18.641], [5.715, 6.313, 14.612], [6.817, 2.418, 18.507], [1.125, 9.031, 16.907], [2.885, 9.055, 15.132], [3.118, 4.619, 18.916], [4.074, 1.106, 12.172], [2.337, 3.726, 14.515], [2.822, 2.321, 15.877], [6.693, 7.55, 18.38], [7.782, 6.22, 16.027], [6.026, 6.771, 16.552], [8.514, 9.482, 16.888], [10.219, -0.128, 18.581], [10.148, -0.126, 16.524]]}, "run_times": ["melt and quench of 2 cells with the learned potential PET-MAD, 64 runs (166 atoms): 1,967 to 9,373 s each on 4 vCPUs (AMD EPYC, Intel Xeon).", "r²SCAN relaxation, 128 runs (166 atoms): 128 to 1,095 s each on 16 vCPUs (AMD EPYC, Intel Xeon).", "HSE06 single point, 4 runs (166 atoms): 546 to 1,048 s each on 16 vCPUs (AMD EPYC, Intel Xeon)."]}